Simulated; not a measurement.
{"formula": "Rb2PdF6", "space_group": "Fm-3m", "property": "refractive index and optical absorption", "method": {"name": "r²SCAN by independent particles, moved to HSE06's gap, without excitons, local fields, phonons or spin–orbit coupling", "program": "dft", "known_error": "In our tests on 54 crystals with direct gaps over 1.2 eV, it missed the refractive index measured below the gap by 3% on average, while Abbe numbers were about a quarter too high, and absorption near the edge was often only half the measured."}, "notes": ["If this gap lies between the filled and the empty d levels of Pd, excitations within that shell can absorb light far below it.", "The onsets share the error of HSE06's gap. We have no test on such crystals, and in our tests on nine compounds of Pd, Pt or Ir without moments, none an oxide, fluoride or chloride, HSE06 missed the measured gap by 0.3 eV on average, either way.", "The remaining notes are on the crystal's structure and ground state.", "In our tests on compounds of Rh, Ir, Pd, Pt or Au with oxygen or a halogen, the gap in r²SCAN was typically 30 to 50% narrower than HSE06's, which may itself be too wide."], "caution": "Some of these results are doubtful; see the notes after them.", "values": {"refractive_index_at_long_wavelengths": 1.58, "electronic_permittivity": 2.51, "refractive_index_at_589_nm": 1.61, "abbe_number": 38, "onset_of_direct_absorption_at_1_per_μm_eV": 4.87, "onset_above_band_gap_eV": 0.25, "onset_of_direct_absorption_at_10_per_μm_eV": 6.41, "direct_absorption_at_589_nm_per_μm": 0, "efficiency_of_an_ideal_solar_cell_0.5_μm_thick_by_direct_absorption_percent": 0.0}, "structure": {"cell": {"a": 8.538}, "sites": [["Rb", "8c", 0.25, 0.25, 0.25], ["Pd", "4a", 0, 0, 0], ["F", "24e", 0.2246, 0, 0]], "relaxed_in": "r²SCAN", "starting_structure": "a calculated one from the Materials Project"}, "ground_state": {"method": "r²SCAN", "program": "dft", "energy_above_hull_meV_per_atom": 0, "magnetic_order": "none"}, "notes_on_the_results": {"notes": ["Every transition is moved up by 1.80 eV, which makes the least direct gap 4.61 eV, as in HSE06. That is also its band gap.", "The transition across r²SCAN's least direct gap, at X, is forbidden or nearly so: its Kane energy 2|p|²/m is under 0.01 eV. The first transition at that point whose mean Kane energy is 1 eV or more lies 2.12 eV higher.", "Up to 12 eV, the mean ε₂, smoothed, has peaks of 6.5 at 6.6 eV and 10 at 7.7 eV.", "Spin–orbit coupling, which is left out, narrows the band gap by 0.09 eV, and may move the onsets by as much."]}, "run_times": {"this_property": ["HSE06 single point (9 atoms, 4×4×4 k-mesh): 9 s on 16 vCPUs (AMD EPYC).", "r²SCAN single point with independent-particle optics, 2 runs (9 atoms, 5×5×5 k-mesh): 5 s (1 k-point for the optics, 21 empty bands) and 40 s (37 empty bands) on 4 vCPUs (AMD EPYC).", "Together these used 5.4 vCPU-minutes."]}}